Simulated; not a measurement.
{"material": "amorphous SiO₂/largely crystalline HfO₂ with an oxide layer of 75% Zr and 25% Hg", "family": "dipole layers between amorphous silica and largely crystalline hafnia", "design": {"dopant": "Zr", "codopant": "Hg", "share": 25}, "added_cations_1e14_per_cm2": {"Hg": 1.81, "Zr": 5.44}, "method": "Learned potentials made this structure. NEP89 quenched the two films, and PET-MAD relaxed them, and then, with every mass set to 25 u, melted the middle of the stack at 5000 K, held it at 3200 K for 4.5 ps, cooled it to 1400 K in 9 ps and then to 100 K, and relaxed it. r²SCAN at 500 eV (PAW, Γ point, dipole correction) then relaxed it for up to 12 steps, towards 0.12 eV/Å. Atoms tagged 0 stayed where the potentials put them, and those tagged 2 moved as one body. The undoped stacks' and crystalline oxides' values were calculated beforehand in the DFT code, with the same PAW files. A threshold shift is the vacuum step of a blank, which is the same stack with a layer of HfO₂, less this stack's.", "check_against_measurements": "This method missed its check: for six elements, differences between mean shifts were 0.32 V off, where 0.25 was allowed and predicting no change gives 0.44. That supports a large change's direction, and not its size. The other quantities are unchecked. No measured shift was compared for Hg. No measured shift was compared for Zr.", "limits": "There is no silicon channel, gate metal or fixed charge, and the layer was put at the interface by hand. The potentials have no explicit long-range electrostatics. PET-MAD's energies favour large dipoles more than r²SCAN's do, so it probably exaggerates differences between layers. The slab's free faces can set its gap. The melt's height is fixed by an assumed volume for each oxide, which the added thickness mostly repeats.", "note": "This is one small glass. Its step scatters from glass to glass by 0.6 to 1.2 V, depending on the layer, so only the mean of many is a prediction. A state's shares are as the DFT code divides it among the atoms, and another division would give other shares.", "zero_of_the_shifts": "The blank only adds HfO₂ to HfO₂, which should shift nothing, yet its vacuum step lies 0.26 ± 0.05 V from that of the stack with no layer, for an unknown cause. So the zero of these shifts is unsure by about that much, and those from the blank were mostly more negative than the measured ones.", "threshold_shift_of_all_cells_V": {"mean": -0.465, "standard_error": 0.078, "cells": 104, "mean_from_the_stack_with_no_layer": -0.166}, "r2SCAN": {"vacuum_step_hafnia_less_silica_eV": -1.647, "slab_gap_eV": 2.689, "highest_filled_state_shares": {"O": 0.94, "Si": 0.0, "Hf": 0.05, "Zr": 0.0, "Hg": 0.0}, "lowest_empty_state_shares": {"O": 0.49, "Si": 0.01, "Hf": 0.03, "Zr": 0.05, "Hg": 0.41}, "threshold_shift_V": 0.351, "largest_force_left_eV_per_angstrom": 0.126, "dopants": {"Hg": {"effective_coordination_number": 2.65, "oxygen_bond_angstrom": 2.138, "share_of_its_oxygens_on_Si": 0.5, "share_of_its_oxygens_on_Hf": 0.25}, "Zr": {"effective_coordination_number": 4.68, "oxygen_bond_angstrom": 2.03, "share_of_its_oxygens_on_Si": 0.38, "share_of_its_oxygens_on_Hf": 0.54}}, "Si_O_Si_bridges": 42, "oxygens_on_one_Si": 12, "O_O_bonds": 0}, "structure_from_the_learned_potentials": {"cell_angstrom": [10.5, 10.5, 29.0], "elements": "O O Si O O O O Si O O O Si O O O Si O Si Si O O O O O O O Si O Si Si O O O Si O O Si O Si O Si O O O O Si O O Si O Si O O O O Si O O Si O O Si Si O O Si Si O Si Si O O O O Hf O O O O O O O O O Hf Hf O Hf Hf O O Hf O Hf O O O Hf O Hf Hf O O O O O O Hf Hf O O O Hf Hf O O Hf O Hf O O Hf O O O Hf O O O O Hf Hf O Hf O O O Hf O O O O Hf Hf O O Zr Hg O Hg O O O O Zr Zr O Zr O Zr O O Zr O O O", "tags": "1000100110000110010010110010011010101111100110011111001110000100111100112212111222122212111221121121212122212211121212112222122111122211211121211111111111111111111111", "positions_angstrom": [[6.266, 9.124, 9.77], [10.329, 9.98, 5.349], [3.38, 1.358, 6.052], [6.757, 5.049, 8.246], [0.934, 9.273, 9.687], [6.169, 8.656, 5.549], [4.841, 9.188, 7.731], [2.079, 9.0, 10.795], [8.026, 2.537, 12.296], [3.032, 5.545, 5.124], [8.821, 7.913, 5.425], [7.364, 7.682, 6.092], [7.902, 3.769, 6.277], [7.816, 7.226, 10.359], [1.55, 9.863, 12.088], [0.332, 0.782, 6.167], [10.494, 8.426, 7.457], [4.099, 2.12, 9.072], [10.331, 9.633, 8.546], [9.469, 2.91, 8.273], [7.301, 5.26, 12.241], [4.723, 3.605, 8.873], [5.548, 5.819, 10.363], [5.084, 0.885, 9.463], [10.488, 4.592, 6.569], [1.016, 7.548, 5.158], [10.127, 3.69, 9.567], [3.54, 8.05, 5.786], [9.413, 3.357, 6.712], [6.67, 6.524, 11.334], [2.4, 4.818, 11.055], [0.295, 0.471, 7.771], [0.788, 4.696, 9.003], [10.304, 8.426, 5.827], [3.759, 5.884, 13.055], [1.853, 0.997, 5.732], [0.484, 10.224, 13.273], [6.028, 7.591, 12.321], [8.995, 2.06, 13.497], [2.387, 2.92, 12.75], [2.062, 3.224, 11.167], [9.912, 2.078, 5.845], [6.963, 6.157, 5.788], [6.582, 3.43, 10.467], [9.026, 4.589, 10.308], [3.625, 4.202, 5.89], [1.872, 6.428, 7.289], [2.276, 7.454, 11.279], [7.609, 8.401, 9.22], [3.545, 9.402, 10.159], [5.9, 4.498, 9.483], [0.517, 2.882, 10.705], [3.558, 1.579, 7.659], [3.666, 2.724, 5.2], [8.218, 1.267, 14.643], [4.876, 9.777, 9.266], [1.244, 0.042, 14.659], [4.324, 0.111, 5.585], [2.386, 6.914, 5.806], [5.187, 4.408, 6.257], [7.48, 7.823, 7.692], [9.29, 8.142, 14.92], [4.714, 9.126, 6.13], [2.556, 3.998, 7.113], [9.457, 3.576, 14.046], [2.454, 6.064, 12.135], [6.898, 3.649, 12.025], [2.981, 2.285, 10.226], [6.7, 4.818, 6.634], [1.29, 4.928, 7.525], [9.039, 6.532, 14.804], [8.842, 9.492, 9.193], [6.446, 5.715, 23.812], [1.196, 8.469, 22.051], [3.037, 3.141, 18.858], [1.188, 5.741, 21.86], [9.928, 9.776, 20.14], [1.275, 4.26, 18.455], [2.379, 1.478, 17.86], [4.7, 8.471, 22.04], [4.699, 0.496, 21.855], [6.446, 0.465, 23.807], [3.085, 4.641, 15.482], [2.944, 5.716, 23.806], [9.949, 9.589, 22.349], [8.194, 1.752, 23.444], [4.578, 4.84, 18.027], [8.195, 7.001, 23.442], [1.432, 0.59, 19.676], [2.928, 9.737, 20.132], [10.007, 3.777, 16.5], [4.696, 1.754, 23.438], [4.695, 3.22, 22.049], [3.016, 8.573, 18.531], [10.219, 1.688, 19.337], [9.946, 8.154, 23.876], [2.845, 8.143, 14.304], [8.346, 0.645, 19.735], [6.444, 8.156, 23.863], [3.943, 6.112, 16.54], [4.696, 7.006, 23.433], [8.082, 7.456, 18.159], [6.444, 2.906, 23.873], [2.571, 2.051, 20.334], [1.192, 3.217, 22.049], [9.943, 5.712, 23.812], [8.202, 8.466, 22.051], [9.822, 8.643, 18.284], [9.941, 4.336, 22.342], [9.943, 2.904, 23.869], [5.278, 6.933, 15.419], [6.426, 4.64, 20.012], [8.092, 5.987, 19.672], [2.942, 4.337, 22.342], [4.8, 2.272, 18.432], [2.949, 8.155, 23.863], [4.238, 1.016, 16.866], [9.949, 0.463, 23.821], [1.231, 5.75, 19.819], [3.096, 4.647, 20.274], [2.943, 2.905, 23.869], [2.949, 9.588, 22.338], [8.202, 0.49, 21.864], [4.697, 5.741, 21.856], [4.799, 7.521, 18.216], [1.194, 1.752, 23.441], [2.95, 0.464, 23.805], [1.173, 9.463, 18.157], [5.743, 9.982, 17.219], [6.695, 9.932, 20.107], [6.388, 3.366, 17.739], [6.446, 4.337, 22.343], [8.192, 3.212, 22.049], [1.193, 7.003, 23.44], [8.335, 10.015, 18.053], [6.661, 4.327, 15.932], [8.193, 5.74, 21.86], [4.798, 6.004, 19.797], [10.306, 8.323, 16.226], [10.212, 6.997, 19.4], [1.191, 0.494, 21.86], [7.856, 2.35, 18.736], [6.452, 9.589, 22.338], [6.555, 8.723, 18.538], [5.619, 3.362, 12.974], [10.118, 1.047, 12.882], [1.812, 8.963, 15.706], [9.999, 5.494, 11.834], [2.802, 7.007, 19.771], [1.022, 4.25, 14.804], [7.935, 8.879, 15.3], [10.068, 8.861, 13.648], [1.068, 5.928, 13.079], [5.426, 9.843, 14.338], [3.918, 3.475, 13.939], [9.779, 3.439, 18.458], [8.184, 4.797, 17.961], [4.797, 7.976, 13.844], [3.335, 9.684, 16.774], [8.502, 4.778, 15.597], [6.187, 1.811, 16.445], [9.803, 4.6, 20.176], [6.858, 0.047, 15.466], [3.823, 1.985, 15.198], [6.458, 7.185, 20.067], [2.353, 7.197, 17.025]]}, "structure_after_r2SCAN": {"cell_angstrom": [10.5, 10.5, 29.0], "elements": "O O Si O O O O Si O O O Si O O O Si O Si Si O O O O O O O Si O Si Si O O O Si O O Si O Si O Si O O O O Si O O Si O Si O O O O Si O O Si O O Si Si O O Si Si O Si Si O O O O Hf O O O O O O O O O Hf Hf O Hf Hf O O Hf O Hf O O O Hf O Hf Hf O O O O O O Hf Hf O O O Hf Hf O O Hf O Hf O O Hf O O O Hf O O O O Hf Hf O Hf O O O Hf O O O O Hf Hf O O Zr Hg O Hg O O O O Zr Zr O Zr O Zr O O Zr O O O", "tags": "1000100110000110010010110010011010101111100110011111001110000100111100112212111222122212111221121121212122212211121212112222122111122211211121211111111111111111111111", "positions_angstrom": [[6.299, 9.115, 9.769], [10.329, 9.98, 5.349], [3.38, 1.358, 6.052], [6.757, 5.049, 8.246], [0.949, 9.235, 9.674], [6.169, 8.656, 5.549], [4.841, 9.188, 7.731], [2.163, 8.985, 10.722], [8.178, 2.517, 12.32], [3.032, 5.545, 5.124], [8.821, 7.913, 5.425], [7.364, 7.682, 6.092], [7.902, 3.769, 6.277], [7.867, 7.202, 10.319], [1.742, 9.91, 11.994], [0.332, 0.782, 6.167], [10.494, 8.426, 7.457], [4.136, 2.104, 9.058], [10.331, 9.633, 8.546], [9.469, 2.91, 8.273], [7.406, 5.267, 12.225], [4.723, 3.605, 8.873], [5.599, 5.79, 10.407], [5.167, 0.897, 9.413], [10.488, 4.592, 6.569], [1.016, 7.548, 5.158], [10.149, 3.675, 9.563], [3.54, 8.05, 5.786], [9.413, 3.357, 6.712], [6.751, 6.514, 11.331], [2.369, 4.797, 10.93], [0.295, 0.471, 7.771], [0.75, 4.73, 8.99], [10.304, 8.426, 5.827], [3.819, 5.613, 12.915], [1.853, 0.997, 5.732], [0.719, 10.334, 13.176], [6.185, 7.654, 12.304], [9.315, 2.213, 13.433], [2.468, 2.939, 12.694], [2.103, 3.191, 11.127], [9.912, 2.078, 5.845], [6.963, 6.157, 5.788], [6.689, 3.412, 10.424], [9.082, 4.546, 10.388], [3.625, 4.202, 5.89], [1.872, 6.428, 7.289], [2.4, 7.433, 11.191], [7.637, 8.393, 9.211], [3.599, 9.426, 10.09], [5.926, 4.477, 9.489], [0.572, 2.835, 10.636], [3.558, 1.579, 7.659], [3.666, 2.724, 5.2], [8.833, 1.47, 14.774], [4.933, 9.791, 9.238], [1.527, 0.109, 14.547], [4.324, 0.111, 5.585], [2.386, 6.914, 5.806], [5.187, 4.408, 6.257], [7.48, 7.823, 7.692], [9.66, 8.256, 14.853], [4.714, 9.126, 6.13], [2.556, 3.998, 7.113], [9.68, 3.768, 13.872], [2.576, 6.024, 12.004], [7.068, 3.638, 11.974], [3.032, 2.231, 10.218], [6.7, 4.818, 6.634], [1.29, 4.928, 7.525], [9.41, 6.653, 14.687], [8.849, 9.502, 9.191], [7.002, 5.9, 23.661], [1.751, 8.654, 21.9], [3.539, 3.318, 18.702], [1.743, 5.926, 21.709], [10.469, 9.948, 19.962], [1.789, 4.458, 18.276], [2.882, 1.626, 17.743], [5.255, 8.656, 21.889], [5.254, 0.681, 21.704], [7.002, 0.65, 23.656], [3.587, 4.811, 15.447], [3.499, 5.901, 23.655], [10.504, 9.774, 22.198], [8.75, 1.937, 23.294], [5.088, 5.017, 17.948], [8.75, 7.186, 23.291], [1.989, 0.767, 19.506], [3.467, 9.899, 19.952], [10.506, 4.009, 16.308], [5.251, 1.938, 23.287], [5.25, 3.404, 21.898], [3.598, 8.768, 18.323], [10.757, 1.858, 19.155], [10.501, 8.338, 23.726], [3.426, 8.429, 14.083], [8.902, 0.83, 19.583], [6.999, 8.341, 23.713], [4.566, 6.249, 16.381], [5.251, 7.191, 23.282], [8.635, 7.634, 18.064], [6.999, 3.091, 23.722], [3.086, 2.237, 20.19], [1.747, 3.402, 21.898], [10.498, 5.897, 23.661], [8.757, 8.651, 21.9], [10.363, 8.812, 18.136], [10.496, 4.52, 22.191], [10.498, 3.089, 23.718], [5.805, 7.231, 15.278], [6.963, 4.804, 19.862], [8.644, 6.151, 19.532], [3.498, 4.522, 22.191], [5.286, 2.458, 18.324], [3.505, 8.34, 23.712], [4.732, 1.209, 16.697], [10.505, 0.648, 23.67], [1.781, 5.931, 19.664], [3.614, 4.825, 20.129], [3.499, 3.09, 23.718], [3.504, 9.773, 22.187], [8.757, 0.675, 21.713], [5.252, 5.926, 21.705], [5.363, 7.68, 18.083], [1.75, 1.937, 23.29], [3.506, 0.649, 23.655], [1.723, 9.588, 17.953], [6.197, 10.2, 17.293], [7.287, 10.088, 20.002], [6.857, 3.586, 17.716], [7.001, 4.522, 22.192], [8.748, 3.397, 21.898], [1.748, 7.188, 23.29], [8.85, 10.216, 17.854], [7.007, 4.63, 15.938], [8.749, 5.925, 21.709], [5.312, 6.193, 19.662], [10.788, 8.404, 16.073], [10.771, 7.179, 19.253], [1.747, 0.679, 21.709], [8.391, 2.532, 18.616], [7.008, 9.773, 22.187], [7.09, 8.871, 18.46], [5.789, 3.336, 12.902], [10.385, 1.168, 12.771], [2.304, 9.099, 15.541], [10.117, 5.485, 11.857], [3.336, 7.193, 19.563], [1.436, 4.852, 14.919], [8.314, 8.959, 15.325], [10.291, 8.988, 13.528], [1.23, 6.034, 13.032], [6.02, 10.326, 14.499], [4.068, 3.6, 13.756], [10.31, 3.62, 18.29], [8.717, 4.962, 17.836], [5.39, 8.517, 13.896], [3.84, 9.864, 16.535], [8.862, 4.897, 15.427], [6.687, 2.058, 16.38], [10.354, 4.764, 20.021], [7.521, 0.295, 15.684], [4.14, 2.182, 15.143], [7.0, 7.338, 19.954], [2.962, 7.357, 16.812]]}, "run_times": ["melt and quench of 2 cells with the learned potential PET-MAD, 64 runs (166 atoms): 2,075 to 6,027 s each on 4 vCPUs (AMD EPYC, Intel Xeon).", "r²SCAN relaxation, 120 runs (166 atoms): 161 to 1,134 s each on 16 vCPUs (AMD EPYC, Intel Xeon).", "HSE06 single point, 3 runs (166 atoms): 475 to 554 s each on 16 vCPUs (AMD EPYC)."]}